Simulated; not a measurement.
{"formula": "SrCa2Pt7B2", "space_group": "R-3m", "property": "Bader charges", "method": {"name": "r²SCAN, with Bader's analysis of the density", "program": "our DFT code", "known_error": "In our tests on over 100 crystals, our DFT code's and VASP's mean charges of an element differed by 0.01 e in the median, and by about 0.3 e at most, in perchlorates, where our DFT code's match a calculation with all the electrons."}, "notes": ["Sites are numbered by element in the order of the structure's list, and are given only where an element's atoms differ by 0.05 e or more.", "A Bader charge is not an oxidation state: in a salt it's usually smaller, and in an alloy it also counts how the atoms share the space.", "Our own script averages the atoms' charges, and gives any maximum of the density on a bond between two like atoms of a non-metal or metalloid to those atoms.", "Electrons between the atoms, as in an electride, count as an atom's unless the density has a maximum there.", "The values leave out spin–orbit coupling."], "structure": {"cell": {"a": 5.539, "c": 22.75}, "sites": [["Sr", "3a", 0, 0, 0], ["Ca", "6c", 0, 0, 0.1455], ["Pt", "3b", 0, 0, 0.5], ["Pt", "18h", 0.1655, 0.8345, 0.3996], ["B", "6c", 0, 0, 0.3312]], "relaxed_in": "r²SCAN", "starting_structure": "a calculated one from the Open Quantum Materials Database"}, "values": {"mean_charges_e": {"Sr": 1.39, "Ca": 1.42, "Pt": -0.7, "B": 0.32}, "charges_of_unlike_sites_e": {"Pt1": -0.8, "Pt2": -0.68}, "mean_basin_volumes_Å3": {"Sr": 15.5, "Ca": 13.4, "Pt": 20.9, "B": 6.4}}, "ground_state": {"method": "r²SCAN", "program": "our DFT code", "energy_above_hull_meV_per_atom": 17, "magnetic_order": "none"}, "run_times": {"this_property": ["Our DFT code, r²SCAN single point with Bader charges (12 atoms, 500 k-points): 34 s on 4 vCPUs (AMD EPYC)."]}}